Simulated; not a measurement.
{"formula": "Tl3V5O14", "space_group": "P31m", "property": "orbital make-up of the electronic states", "method": {"name": "r²SCAN, with Löwdin's projections of the states", "program": "our DFT code", "known_error": "In our tests on 61 crystals, our DFT code and VASP agreed within 0.05 eV on a centre and 1 point on a share nine times in ten, but another choice of orbitals often changes a share by 10 to 60% of itself, and typically moves a centre by 0.1 eV, or by 0.3 for an early metal's d and 0.7 for a metal's p."}, "notes": ["Our DFT code projects the states on free atoms' orbitals, made orthogonal by Löwdin's method, and our own script averages over energy, so counts and shares are approximate.", "A shell's centre is the mean energy of the middle 80% of its filled states, over all its element's atoms, and its marks are the means around their 10% and 90% points. Its count includes its share of the bonds, so a formally empty shell has one too.", "What a shell has below the lowest energy that is counted, as in the 2s bands of N, O and F, is left out, so its count can be short.", "Energies are from the valence-band top, and states are counted down to −12 eV, or −17 for Tl 6s. A shell may have gaps between its marks, so its centre is a mean and needn't be a level. Weight in a distant band can pull a mark far out, and the centre too.", "The shares of the highest filled and the lowest empty state are means over any states that are degenerate with them. Those within 0.3 eV can differ, since a flatter band nearby can outweigh that state.", "The rest of the states lies in shells that aren't named, such as most elements' outer s, or in no orbital, as between the atoms. Most metals' empty p shells aren't projected on, so their neighbours' counts and shares take in part of that weight.", "These states are calculated without spin–orbit coupling, which would split Tl 6p.", "The remaining notes are on the crystal's structure and ground state.", "In our tests on thirteen oxides of pentavalent V, the gap in r²SCAN was from 13% narrower than the measured one to 30% wider, and more often wider."], "structure": {"cell": {"a": 8.685, "c": 5.183}, "sites": [["Tl", "3c", 0.3889, 0, 0], ["V", "2b", "1/3", "2/3", 0.4713], ["V", "3c", 0.7719, 0, 0.4792], ["O", "2b", "1/3", "2/3", 0.7857], ["O", "3c", 0.1676, 0, 0.409], ["O", "3c", 0.7539, 0, 0.7856], ["O", "6d", 0.1688, 0.7072, 0.3558]], "relaxed_in": "r²SCAN", "starting_structure": "a measured one from the Crystallography Open Database"}, "values": {"filled_shells": {"Tl 6s": {"electrons_per_atom": 1.9, "centre_eV": -2.15, "lower_mark_eV": -4.8, "upper_mark_eV": -0.3}, "Tl 6p": {"electrons_per_atom": 0.4, "centre_eV": -2.92, "lower_mark_eV": -4.3, "upper_mark_eV": -1.2}, "V 3d": {"electrons_per_atom": 2.9, "centre_eV": -3.56, "lower_mark_eV": -4.8, "upper_mark_eV": -1.7}, "O 2p": {"electrons_per_atom": 4.7, "centre_eV": -2.55, "lower_mark_eV": -4.5, "upper_mark_eV": -0.8}}, "shares_within_0.3_eV_of_the_valence_band_top_percent": {"O 2p": 59, "Tl 6s": 33, "V 3d": 5, "Tl 6p": 1, "the rest": 2}, "shares_within_0.3_eV_of_the_conduction_band_bottom_percent": {"V 3d": 79, "O 2p": 18, "Tl 6p": 2, "the rest": 2}, "shares_of_the_highest_filled_state_percent": {"O 2p": 55, "Tl 6s": 39, "V 3d": 5, "the rest": 1}, "shares_of_the_lowest_empty_state_percent": {"V 3d": 82, "O 2p": 14, "Tl 6p": 3, "the rest": 1}}, "ground_state": {"method": "r²SCAN", "program": "our DFT code", "energy_above_hull_meV_per_atom": 0, "magnetic_order": "none"}, "run_times": {"this_property": ["Our DFT code, r²SCAN single point with density of states (22 atoms, 80 k-points, 704-point k-mesh for the density of states): 53 s on 16 vCPUs (AMD EPYC)."]}}